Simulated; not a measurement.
{"formula": "BiCrS2", "space_group": "P2_1/m", "property": "altermagnetism and spin splitting", "method": {"name": "r²SCAN+rVV10", "program": "dft", "known_error": "Its classing of a given order agreed with a second analysis for all 137 antiferromagnets in our tests, so it is as sure as the calculated order and structure."}, "notes": ["These values belong to the calculated collinear order, which may well not be the real one, and another order would have others.", "In the calculated order, spins are opposed in all of the Cr–Cr pairs at 3.43 Å and in none at 3.52 Å. The real crystal's pattern can be another.", "The values leave out spin–orbit coupling.", "The remaining notes are on the crystal's structure and ground state.", "Without a U, r²SCAN+rVV10 can turn an insulating sulfide or selenide with moments into a metal, as r²SCAN did GaV₄S₈ in our tests, though most such metals had no gap in HSE06 either.", "r²SCAN+rVV10 can give a metal moments that are too large, or that the real one lacks, and can choose the wrong order."], "caution": "The crystal's structure or ground state is in some doubt; see the notes after the results.", "structure": {"cell": {"a": 5.999, "b": 3.51, "c": 8.422, "beta": 104.04}, "sites": [["Bi", "2e", 0.25, 0.25, 0.0033], ["Cr", "2e", 0.7543, 0.25, 0.4992], ["S", "2e", 0.1402, 0.25, 0.6617], ["S", "2e", 0.3619, 0.25, 0.3452]], "relaxed_in": "r²SCAN+rVV10", "starting_structure": "a calculated one from the Alexandria database"}, "values": {"is_altermagnet": false, "largest_spin_moment_within_a_sphere_μB": 2.68}, "ground_state": {"method": "r²SCAN+rVV10", "program": "dft", "energy_above_hull_meV_per_atom": 0, "magnetic_order": "antiferromagnetic"}, "notes_on_the_results": {"notes": ["It isn't an altermagnet, since a translation takes one spin's atoms to the other's, which makes the two spins' bands the same at every k-point. None of the orders that were searched is one.", "The remaining notes are on the crystal's structure and ground state.", "The crystal's relaxation began in space group P3m1 with 4 atoms in the primitive cell, and didn't keep that symmetry.", "The pattern of the opposed spins is in doubt, since the order that was lowest in rougher runs seems to lack a change of structure by which the ground state gained."]}}